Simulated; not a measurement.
{"formula": "MnCrSbF6", "space_group": "C2/c", "property": "Bader charges", "method": {"name": "r²SCAN+U (U = 1.7 eV on Mn and 1 eV on Cr), with Bader's analysis of the density", "program": "our DFT code", "known_error": "In our tests on over 100 crystals, our DFT code's and VASP's mean charges of an element differed by 0.01 e in the median, and by about 0.3 e at most, in perchlorates, where our DFT code's match a calculation with all the electrons."}, "notes": ["A Bader charge is not an oxidation state: in a salt it's usually smaller, and in an alloy it also counts how the atoms share the space.", "Our own script averages the atoms' charges, and gives any maximum of the density on a bond between two like atoms of a non-metal or metalloid to those atoms.", "The values leave out spin–orbit coupling.", "The remaining notes are on the crystal's structure and ground state.", "In our tests on five chlorides and bromides, the gap in r²SCAN with a U was up to 1.5 eV too narrow. We have tested no fluoride, whose gap may be several eV too narrow.", "r²SCAN+U can choose the wrong magnetic order, or give one to a crystal that really has none.", "With a U, an order of the d orbitals can distort a crystal far more than it really does."], "caution": "The crystal's structure or ground state is in some doubt; see the notes after the results.", "structure": {"cell": {"a": 6.054, "b": 9.086, "c": 10.884, "beta": 101.6}, "sites": [["Mn", "4e", 0, 0.3408, 0.25], ["Cr", "4e", 0, 0.6807, 0.25], ["Sb", "4a", 0, 0, 0], ["F", "8f", 0.0865, 0.4794, 0.6512], ["F", "8f", 0.1024, 0.1837, 0.1323], ["F", "8f", 0.1389, 0.1649, 0.654]], "relaxed_in": "r²SCAN+U (U = 1.7 eV on Mn and 1 eV on Cr)", "starting_structure": "a calculated one from the Alexandria database"}, "values": {"mean_charges_e": {"Mn": 1.66, "Cr": 1.58, "Sb": 1.59, "F": -0.81}, "mean_basin_volumes_Å3": {"Mn": 10.3, "Cr": 11.3, "Sb": 26.9, "F": 16.2}}, "ground_state": {"method": "r²SCAN+U", "program": "our DFT code", "energy_above_hull_meV_per_atom": 306, "magnetic_order": "antiferromagnetic"}, "notes_on_the_results": {"notes": ["The remaining notes are on the crystal's structure and ground state.", "The crystal's relaxation began in space group P-31c with 18 atoms in the primitive cell, and didn't keep that symmetry.", "Started from a learned potential's guess instead, DFT relaxes the crystal into another form, with space group C2/c and 16.65 Å³ per atom, which is 9 meV per atom lower.", "Another structure of this formula, one from Alexandria in space group C2/c too but with its atoms arranged differently, lies 9 meV per atom below the crystal."]}, "run_times": {"this_property": ["Our DFT code, r²SCAN+U single point with Bader charges (36 atoms, 72 k-points, spin-polarised): 2.3 min on 16 vCPUs (AMD EPYC)."]}}